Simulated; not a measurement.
{"formula": "TlPbInF6", "space_group": "Imma", "property": "Bader charges", "method": {"name": "r²SCAN, with Bader's analysis of the density", "program": "our DFT code", "known_error": "In our tests on over 100 crystals, our DFT code's and VASP's mean charges of an element differed by 0.01 e in the median, and by about 0.3 e at most, in perchlorates, where our DFT code's match a calculation with all the electrons."}, "notes": ["A Bader charge is not an oxidation state: in a salt it's usually smaller, and in an alloy it also counts how the atoms share the space.", "Our own script averages the atoms' charges, and gives any maximum of the density on a bond between two like atoms of a non-metal or metalloid to those atoms.", "The values leave out spin–orbit coupling.", "The remaining notes are on the crystal's structure and ground state.", "Without spin–orbit coupling, the gap in r²SCAN of a halide of Tl or Pb is typically about 10% too narrow.", "With spin–orbit coupling a gap in r²SCAN is usually too narrow, so it needn't be nearer the real one than the gap without."], "values": {"mean_charges_e": {"Tl": 0.92, "Pb": 1.62, "In": 2.18, "F": -0.79}, "mean_basin_volumes_Å3": {"Tl": 33.5, "Pb": 21.3, "In": 11.3, "F": 16.4}}, "structure": {"cell": {"a": 7.857, "b": 7.849, "c": 10.728}, "sites": [["Tl", "4e", 0, 0.25, 0.6462], ["Pb", "4c", 0.25, 0.25, 0.25], ["In", "4a", 0, 0, 0], ["F", "4e", 0, 0.25, 0.0736], ["F", "4e", 0, 0.25, 0.38], ["F", "16j", 0.1842, 0.0346, 0.867]], "relaxed_in": "r²SCAN", "starting_structure": "a calculated one from the Alexandria database"}, "ground_state": {"method": "r²SCAN", "program": "our DFT code", "energy_above_hull_meV_per_atom": 69, "magnetic_order": "none"}, "run_times": {"this_property": ["Our DFT code, r²SCAN single point with Bader charges (18 atoms, 5×5×5 k-mesh): 42 s on 4 vCPUs (Intel Xeon)."]}}